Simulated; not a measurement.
{"formula": "BaIrIn3", "space_group": "Pnma", "property": "Bader charges", "method": {"name": "r²SCAN, with Bader's analysis of the density", "program": "our DFT code", "known_error": "In our tests on over 100 crystals, our DFT code's and VASP's mean charges of an element differed by 0.01 e in the median, and by about 0.3 e at most, in perchlorates, where our DFT code's match a calculation with all the electrons."}, "notes": ["Sites are numbered by element in the order of the structure's list, and are given only where an element's atoms differ by 0.05 e or more.", "A Bader charge is not an oxidation state: in a salt it's usually smaller, and in an alloy it also counts how the atoms share the space.", "Our own script averages the atoms' charges, and gives any maximum of the density on a bond between two like atoms of a non-metal or metalloid to those atoms.", "Electrons between the atoms, as in an electride, count as an atom's unless the density has a maximum there.", "The values leave out spin–orbit coupling."], "values": {"mean_charges_e": {"Ba": 1.16, "Ir": -1.4, "In": 0.08}, "charges_of_unlike_sites_e": {"In1": 0.23, "In2": -0.11, "In3": 0.12}, "mean_basin_volumes_Å3": {"Ba": 28.4, "Ir": 26.1, "In": 25.0}}, "structure": {"cell": {"a": 9.214, "b": 4.601, "c": 12.235}, "sites": [["Ba", "4c", 0.184, 0.25, 0.0011], ["Ir", "4c", 0.1067, 0.25, 0.3562], ["In", "4c", 0.0557, 0.25, 0.5785], ["In", "4c", 0.3616, 0.25, 0.7217], ["In", "4c", 0.3768, 0.25, 0.2743]], "relaxed_in": "r²SCAN", "starting_structure": "a calculated one from the Alexandria database"}, "ground_state": {"method": "r²SCAN", "program": "our DFT code", "energy_above_hull_meV_per_atom": 23, "magnetic_order": "none"}, "run_times": {"this_property": ["Our DFT code, r²SCAN single point with Bader charges (20 atoms, 168 k-points): 27 s on 16 vCPUs (AMD EPYC)."]}}